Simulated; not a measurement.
{"formula": "Ca2BiF", "space_group": "P2_1/c", "property": "point defect", "of": {"defect": "O on F's site"}, "method": {"name": "DD-RSH-CAM supercell at one k-point, with the atoms held where r²SCAN+rVV10 left them after a search in PBEsol, and corrected for its size", "program": "VASP 6.6.1, with our DFT code for the band gap and the permittivities, our DFT code for the step to the valence-band top, and pydefect 0.10.1 for the correction", "known_error": "Four deep acceptors' levels were 0.4 to 1.2 eV deeper than measured. Any check of this hybrid's levels against measurement, here or in the notes, used r²SCAN's step from the supercell's highest filled level to the valence-band top. None was repeated with the hybrid's own step, which is used here. That step is calculated in our DFT code, and is taken to be the same in VASP."}, "notes": ["Charges from +1 to −1 were calculated, in a supercell of 48 atoms whose images lie 9.7 Å apart. There, at one mean-value k-point, away from Γ, VASP relaxed ten defect structures with PBEsol, and then, with r²SCAN+rVV10, the best at each charge that the defect held. A relaxation stops, often at its first step in the second functional, once it is predicted to gain under 4 meV more in the first or 8 meV in the second, and that gain is counted. One that runs out of steps may have up to 50 meV left. The size correction (after Kumagai and Oba) uses a static permittivity of 13 to 29 by axis.", "Only the nearest neighbours are listed, so longer bonds may be left out.", "In our tests on seven alkali halides, DD-RSH-CAM's gap was within 0.45 eV of the measured one in five, and 0.8 and 1.3 eV too wide in the two fluorides. So this gap may be too wide, and levels may lie nearer one edge or both than is given.", "The remaining notes are on the crystal's structure and ground state.", "Without spin–orbit coupling, the gap in r²SCAN+rVV10 of a compound of Pb, Bi or Po can be far wider than the real one, as it is in PbTe and Bi₂Te₃.", "With spin–orbit coupling a gap in r²SCAN+rVV10 is usually too narrow, so it needn't be nearer the real one than the gap without."], "values": {"host_band_gap_eV": 1.75, "stable_charges": [0, -1], "further_charges_may_be_stable": true, "transition_levels": [{"charges": "0/-1", "above_valence_band_eV": 0.07, "below_conduction_band_eV": 1.68}]}, "structure": {"cell": {"a": 9.001, "b": 6.67, "c": 7.064, "beta": 101.91}, "sites": [["Ca", "4e", 0.0428, 0.2398, 0.3807], ["Ca", "4e", 0.3574, 0.5064, 0.2185], ["Bi", "4e", 0.2821, 0.5113, 0.688], ["F", "4e", 0.0993, 0.0449, 0.6561]], "relaxed_in": "r²SCAN+rVV10", "starting_structure": "a calculated one from the Alexandria database"}, "ground_state": {"method": "r²SCAN+rVV10", "program": "our DFT code", "energy_above_hull_meV_per_atom": 18, "magnetic_order": "none"}, "notes_on_the_results": {"notes": ["VASP then ran DD-RSH-CAM on three of the defect's structures and on the perfect cell, with the atoms held. Those are the states that were stable in r²SCAN or might become so, and the hybrid hasn't tested any other charge. The valence-band top is the perfect cell's highest level, moved by DD-RSH-CAM's own step from its k-point to the true top, and the gap of 1.7 eV is DD-RSH-CAM's by our DFT code. These values leave out spin–orbit coupling, which narrows the ground state's gap by 0.42 eV. The step from the perfect cell's highest filled level to the valence-band top is 0.44 eV, by two DD-RSH-CAM runs in our DFT code on r²SCAN+rVV10's structures: the perfect supercell at its one k-point, and the crystal's own cell on a k-mesh. Having only one k-point shifts that level, usually downwards through the exact exchange, and counting the step from it cancels that error. DD-RSH-CAM's share of exact exchange falls from 100% at short range to 13% at long range, which is the inverse of the crystal's electronic permittivity, and is half way between at 0.4 Å.", "As the Fermi level rises through the gap, the defect's charge goes from 0 to −1. (0/−1) lies 0.07 eV above the valence-band top and 1.68 eV below the conduction-band bottom. No positive state was found to be stable in the gap (but no starting structure put a second hole into the first one's distortion).", "Counting from the valence-band top, the study from r²SCAN+rVV10's energies, in HSE06's gap of 1.6 eV, has (0/−1) at 0.22 eV. That puts (0/−1) 1.34 eV below HSE06's conduction-band bottom. That study's energy at a charge of 0 isn't plain r²SCAN's, whose self-interaction tends to spread a carrier. The trapped hole's energy is taken from its orbital, as calculated in the same structure without that carrier.", "At a charge of −1, it has 4 Ca at 2.17 to 2.20 Å and 1 F at 2.74 Å, where F had 4 Ca at 2.27 to 2.31 Å and 1 F at 2.61 Å. At a charge of 0, with one unpaired electron and 80% of the atoms' spin on two Bi, it has 4 Ca at 2.16 to 2.22 Å and 1 F at 2.77 Å, where F had 4 Ca at 2.27 to 2.31 Å and 1 F at 2.61 Å."]}, "run_times": {"this_property": ["Our DFT code, r²SCAN DFPT permittivity and Born charges with their ground state (16 atoms, 60 k-points, further k-points of its own for the field's response): 2.4 min on 16 vCPUs (AMD EPYC).", "Our DFT code, RPA@r²SCAN dielectric matrix at one q-point with its ground state (16 atoms, 2 k-points, 1,731 empty bands, 150 eV screening cutoff): 55 s on 16 vCPUs (AMD EPYC).", "Our DFT code, DD-RSH-CAM single point (16 atoms, 40 k-points): 1.9 min on 32 vCPUs (AMD EPYC).", "Our DFT code, DD-RSH-CAM's screened stand-in single point with band energies (16 atoms, 40 k-points, bands at 2 k-points): 3.5 min on 32 vCPUs (Intel Xeon).", "Our DFT code, r²SCAN single point (16 atoms, 24 k-points): 14 s on 4 vCPUs (AMD EPYC).", "Our DFT code, r²SCAN single point (16 atoms, 90 k-points): 11 s on 16 vCPUs (AMD EPYC).", "Our DFT code, r²SCAN single point with band energies (16 atoms, 24 k-points, bands at 74 k-points): 17 s on 16 vCPUs (AMD EPYC).", "Our DFT code, r²SCAN single point with band energies, 3 runs (16 atoms): from 17 s (24 k-points, bands at 10 k-points) to 24 s (24 k-points, bands at 22 k-points) on 4 vCPUs (AMD EPYC), summing to 62 s.", "Our DFT code, HSE06 single point with band energies (16 atoms, 40 k-points, bands at 2 k-points): 2.1 min on 32 vCPUs (AMD EPYC).", "Our DFT code, r²SCAN DFPT Γ-point phonons, permittivity and Born charges with their ground state (16 atoms, 36 k-points, 100-point k-mesh for the density and further k-points of its own for the field's response): 2.0 min on 16 vCPUs (AMD EPYC).", "pydefect, finite-size charge corrections, 15 runs: 2 to 4 s each on 4 vCPUs (AMD EPYC), summing to 37 s.", "Our DFT code, DD-RSH-CAM single point of the perfect supercell for the step to the valence-band top (48 atoms, 1 k-point): 73 s on 16 vCPUs (Intel Xeon).", "Our DFT code, DD-RSH-CAM single point with band edges for the step to the valence-band top (16 atoms, 48 k-points): 1.8 min on 16 vCPUs (Intel Xeon).", "Its runs, timed or not, include those on the perfect crystal, and the semilocal search for the defect's structures."]}}